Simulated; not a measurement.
{"formula": "Ca3Pt7Si4", "space_group": "C2/m", "property": "orbital make-up of the electronic states", "method": {"name": "r²SCAN, with Löwdin's projections of the states", "program": "our DFT code", "known_error": "In our tests on 61 crystals, our DFT code and VASP agreed within 0.05 eV on a centre and 1 point on a share nine times in ten, but another choice of orbitals often changes a share by 10 to 60% of itself, and typically moves a centre by 0.1 eV, or by 0.3 for an early metal's d and 0.7 for a metal's p."}, "notes": ["Our DFT code projects the states on free atoms' orbitals, made orthogonal by Löwdin's method, and our own script averages over energy, so counts and shares are approximate.", "A shell's centre is the mean energy of the middle 80% of its filled states, over all its element's atoms, and its marks are the means around their 10% and 90% points. Its count includes its share of the bonds, so a formally empty shell has one too.", "Energies are from the Fermi level, and states are counted down to −12 eV, or −17 for Si 3p. A shell may have gaps between its marks, so its centre is a mean and needn't be a level. Weight in a distant band can pull a mark far out, and the centre too.", "Densities of states are of both spins, and are converged to about 5%, except beside narrow peaks and in dips. Those at the Fermi level are averaged over about 0.1 eV, so beside a steep edge they take in its tail.", "The rest of the states lies in shells that aren't named, such as most elements' outer s, or in no orbital, as between the atoms. Most metals' empty p shells aren't projected on, so their neighbours' counts and shares take in part of that weight.", "The empty d shell of Ca is projected on for the shares, and not for the counts.", "The d shell of Ca is wide enough to take in part of the neighbours' states, so its weight at the Fermi level can be too high.", "These states are calculated without spin–orbit coupling, which would split Pt 5d."], "values": {"filled_shells": {"Pt 5d": {"electrons_per_atom": 9.1, "centre_eV": -3.91, "lower_mark_eV": -6.0, "upper_mark_eV": -2.0}, "Si 3p": {"electrons_per_atom": 3.0, "centre_eV": -4.28, "lower_mark_eV": -6.8, "upper_mark_eV": -0.7}}, "states_at_the_fermi_level_per_eV_per_atom": 0.35, "mean_states_per_eV_per_atom_in_ranges_from_the_fermi_level": {"−1.5 to 0 eV": 0.33, "−0.3 to 0 eV": 0.37, "0 to 0.3 eV": 0.39, "0 to 1.5 eV": 0.39}, "shares_at_the_fermi_level_percent": {"Pt 5d": 36, "Si 3p": 34, "Ca 3d": 14, "the rest": 16}, "states_at_the_fermi_level_per_eV_per_atom_of_its_element": {"Ca 3d": 0.24, "Pt 5d": 0.25, "Si 3p": 0.42}}, "structure": {"cell": {"a": 15.368, "b": 4.01, "c": 9.442, "beta": 125.31}, "sites": [["Ca", "2a", 0, 0, 0], ["Ca", "4i", 0.3327, 0, 0.3387], ["Pt", "2c", 0, 0, 0.5], ["Pt", "4i", 0.1689, 0, 0.4146], ["Pt", "4i", 0.3016, 0, 0.9481], ["Pt", "4i", 0.4953, 0, 0.735], ["Si", "4i", 0.1124, 0, 0.8299], ["Si", "4i", 0.3326, 0, 0.7257]], "relaxed_in": "r²SCAN", "starting_structure": "a calculated one from the Alexandria database"}, "ground_state": {"method": "r²SCAN", "program": "our DFT code", "energy_above_hull_meV_per_atom": 43, "magnetic_order": "none"}, "notes_on_the_results": {"notes": ["Within 1.5 eV of the Fermi level the density of states, per eV and atom and averaged over about 0.1 eV, is highest (0.53) at the lower end of that range. Within 1.5 eV of the Fermi level it is lowest (0.22) at −1.00 eV."]}, "run_times": {"this_property": ["Our DFT code, r²SCAN single point with density of states, 2 runs (14 atoms, 10×10×10 k-mesh, 18×18×18 k-mesh for the density of states): 3.4 to 3.5 min each on 16 vCPUs (AMD EPYC).", "Of these, the runs added for the analysis of the shells (methods run: r²SCAN) used 54 vCPU-minutes.", "Of these, the runs added for the analysis of the Fermi level (methods run: r²SCAN) used 57 vCPU-minutes.", "A calculation may also rest on runs that weren't added for it."]}}